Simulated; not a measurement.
{"formula": "Na2Mg(CO3)2", "space_group": "R-3", "property": "electric field gradients and quadrupole couplings", "method": {"name": "r²SCAN", "program": "dft", "known_error": "In our tests on 74 crystals, 83 quadrupole couplings of various elements lay typically 10% from the measured ones, and within 25% four times in five, though small ones can be far off."}, "notes": ["The gradients are for atoms at rest. Vzz is the tensor's principal value of largest size. A coupling is the size of eQVzz/h, for the isotope's tabulated quadrupole moment Q (Stone, IAEA, INDC(NDS)-0833, 2021).", "The remaining notes are on the crystal's structure and ground state.", "The gap in r²SCAN is typically 20 to 30% too narrow, by our tests."], "caution": "Some of these results are doubtful; see the notes after them.", "values": {"sites": {"Na": {"Vzz_1e21_V_per_m2": 0.28, "asymmetry": 0.0, "Vzz_axis": "along c", "isotope": "23Na", "quadrupole_coupling_size_MHz": 0.697, "highest_NQR_line_MHz": 0.348}, "Mg": {"Vzz_1e21_V_per_m2": -0.038, "asymmetry": 0.0, "isotope": "25Mg", "quadrupole_coupling_size_MHz": 0.182, "highest_NQR_line_MHz": 0.055}, "C": {"Vzz_1e21_V_per_m2": 3.22, "asymmetry": 0.0}, "O": {"Vzz_1e21_V_per_m2": 12.7, "asymmetry": 0.99, "isotope": "17O", "quadrupole_coupling_size_MHz": 7.85, "highest_NQR_line_MHz": 2.08}}}, "structure": {"cell": {"a": 4.929, "c": 16.25}, "sites": [["Na", "6c", 0, 0, 0.1979], ["Mg", "3a", 0, 0, 0], ["C", "6c", 0, 0, 0.4097], ["O", "18f", 0.0432, 0.451, 0.2556]], "relaxed_in": "r²SCAN", "starting_structure": "a measured one from the Crystallography Open Database"}, "ground_state": {"method": "r²SCAN", "program": "dft", "energy_above_hull_meV_per_atom": 0, "magnetic_order": "none"}, "notes_on_the_results": {"notes": ["Where the asymmetry is near 1, Vzz's sign and axis say little."]}, "run_times": {"this_property": ["r²SCAN single point with electric field gradients (11 atoms, 432 k-points): 8 s on 4 vCPUs (AMD EPYC)."]}}